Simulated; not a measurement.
{"formula": "CaBe2As2", "space_group": "P-3m1", "property": "elastic stiffness", "method": {"name": "r²SCAN, from the stresses under strains of about 1% with the atoms relaxed, at 0 K", "program": "dft", "known_error": "In our tests of r²SCAN on semiconductors and insulators without moments, the bulk modulus was typically 6% from the measured one (167 crystals), and the shear modulus 4%, mostly too high (57)."}, "notes": ["The constants are the independent ones, in Voigt's notation, with x along a and y in the plane of a and b.", "The first three moduli are a polycrystal's, as Hill's means of Reuss's and Voigt's bounds, and they give the sound speeds and the Debye temperature. The hydrostatic bulk modulus is a single crystal's, in the limit of zero pressure. The minimum conductivity is Cahill's estimate of what vibrations alone would carry in the same solid fully disordered, at high temperature, and isn't the crystal's.", "An elastically stable crystal can still have unstable vibrations."], "values": {"bulk_modulus_GPa": 75.3, "shear_modulus_GPa": 54.8, "young_modulus_GPa": 132, "poisson_ratio": 0.21, "elastically_stable": true, "elastic_constants_GPa": {"C11": 164, "C12": 30.0, "C13": 33.7, "C33": 155, "C44": 45.1, "C14": 13.4}, "density_g_per_cm3": 3.92, "hydrostatic_bulk_modulus_GPa": 75.3, "bulk_modulus_bounds_GPa": [75.3, 75.3], "shear_modulus_bounds_GPa": [52.5, 57.1], "universal_anisotropy_index": 0.43, "bulk_over_shear_modulus": 1.37, "young_moduli_along_x_y_z_GPa": [148, 148, 143], "linear_compressibilities_along_x_y_z_per_TPa": [4.37, 4.37, 4.56], "longitudinal_sound_speed_km_per_s": 6.15, "transverse_sound_speed_km_per_s": 3.74, "mean_sound_speed_km_per_s": 4.13, "debye_temperature_K": 473, "minimum_lattice_thermal_conductivity_W_per_m_K": 1.1}, "structure": {"cell": {"a": 3.873, "c": 6.788}, "sites": [["Ca", "1a", 0, 0, 0], ["Be", "2d", "1/3", "2/3", 0.3766], ["As", "2d", "1/3", "2/3", 0.7193]], "relaxed_in": "r²SCAN", "starting_structure": "a calculated one from the Materials Project"}, "ground_state": {"method": "r²SCAN", "program": "dft", "energy_above_hull_meV_per_atom": 0, "magnetic_order": "none"}, "notes_on_the_results": {"notes": ["The remaining notes are on the crystal's structure and ground state.", "At its size, the gap in r²SCAN is typically 20 to 40% too narrow, by our tests, and can be under half the real one."]}, "run_times": {"this_property": ["r²SCAN relaxation in a fixed cell for the elastic constants, 4 runs (5 atoms, 648 k-points, 3 steps): 6 to 12 s each on 16 vCPUs (AMD EPYC), summing to 35 s.", "r²SCAN relaxation in a fixed cell for the elastic constants (5 atoms, 648 k-points, 1 step): 11 s on 4 vCPUs (Intel Xeon Platinum 8488C).", "Together these used 10 vCPU-minutes."]}}